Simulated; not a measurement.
{"formula": "NaAgCoBr4", "space_group": "I-4", "property": "Bader charges", "method": {"name": "r²SCAN+U+rVV10 (U = 2.3 eV on Co), with Bader's analysis of the density", "program": "our DFT code", "known_error": "In our tests on over 100 crystals, our DFT code's and VASP's mean charges of an element differed by 0.01 e in the median, and by about 0.3 e at most, in perchlorates, where our DFT code's match a calculation with all the electrons."}, "notes": ["A Bader charge is not an oxidation state: in a salt it's usually smaller, and in an alloy it also counts how the atoms share the space.", "Our own script averages the atoms' charges, and gives any maximum of the density on a bond between two like atoms of a non-metal or metalloid to those atoms.", "The remaining notes are on the crystal's structure and ground state.", "In our tests on five chlorides and bromides, the gap in r²SCAN with a U was up to 1.5 eV too narrow.", "r²SCAN+U+rVV10 can choose the wrong magnetic order, or give one to a crystal that really has none."], "caution": "The crystal's structure or ground state is in some doubt; see the notes after the results.", "structure": {"cell": {"a": 6.915, "c": 8.651}, "sites": [["Na", "2a", 0, 0, 0], ["Ag", "2b", 0, 0, 0.5], ["Co", "2c", 0, 0.5, 0.25], ["Br", "8g", 0.2233, 0.2604, 0.3538]], "relaxed_in": "r²SCAN+U+rVV10 (U = 2.3 eV on Co)", "starting_structure": "a calculated one from the Alexandria database"}, "values": {"mean_charges_e": {"Na": 0.88, "Ag": 0.5, "Co": 1.09, "Br": -0.62}, "mean_basin_volumes_Å3": {"Na": 10.4, "Ag": 22.6, "Co": 14.7, "Br": 38.7}}, "ground_state": {"method": "r²SCAN+U+rVV10", "program": "our DFT code", "energy_above_hull_meV_per_atom": 81, "magnetic_order": "ferromagnetic", "kind_of_order_is_decided_in_this_method": false}, "notes_on_the_results": {"notes": ["The basins leave out 2% of the cell, where the density is under 0.001 electrons per bohr³.", "The remaining notes are on the crystal's structure and ground state.", "The crystal's relaxation moved far from the starting structure.", "The magnetic order is undecided, since the lowest states are too close to rank with confidence.", "The gap depends on the order: in r²SCAN+U+rVV10 and on the same k-points, another state, with opposed spins and no net moment, has a gap that is 0.06 eV wider."]}, "run_times": {"this_property": ["Our DFT code, r²SCAN+U+rVV10 single point with Bader charges (7 atoms, 192 k-points, spin-polarised): 2.7 min on 4 vCPUs (Intel Xeon)."]}}